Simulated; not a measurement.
{"formula": "BiSbTeSe2", "space_group": "R3m", "property": "an insulator's onset of absorption, refractive index and limiting solar efficiency", "method": {"name": "an absorption spectrum, starting from the crystal as relaxed in r²SCAN+rVV10", "program": "dft", "settings": {"gap": "own", "wavelength": 589, "thickness": 500}, "run_in": "r²SCAN+rVV10", "by_quantity": ["optical gap: r²SCAN+rVV10 with independent particles and r²SCAN+rVV10's gap, where absorption reaches 1 per μm", "birefringence: r²SCAN+rVV10 with independent particles and r²SCAN+rVV10's gap, at long wavelengths; in size", "electronic permittivity: r²SCAN+rVV10 with independent particles and r²SCAN+rVV10's gap; a mean over directions", "refractive index: r²SCAN+rVV10 with independent particles and r²SCAN+rVV10's gap, at long wavelengths; a mean over directions"], "in_general": "Direct transitions are summed as independent particles, usually on r²SCAN's bands, and all are moved by one shift, to the chosen method's least direct gap. Excitons, local fields, phonons and spin–orbit coupling are left out. Abbe numbers are typically a quarter too high, and absorption near the edge is often only half the measured. The DFT code gives the shifted dielectric function and the gap's transitions, from few k-points, since it interpolates by k·p theory. Our own scripts work out the absorption, indices, Kane energy and a film's limiting efficiency under NREL's ASTM G173 spectrum.", "caveats": ["The real crystal has Bi and Sb mixed on one site, and Te and Se on another. This is an ordered model of it, with one element in each plane."]}, "values": {"photon_energy_at_which_absorption_reaches_1_per_μm_in_eV": 0.8, "height_of_the_onset_of_absorption_above_the_band_gap_in_eV": 0.22, "Kane_energy_of_the_transition_across_the_least_direct_gap_in_eV": 0.74, "spread_of_the_onset_of_absorption_between_polarisations_in_eV": 0.02, "absorption_coefficient_at_589_nm_in_per_μm": 59.73, "limiting_solar_efficiency_of_a_film_500_nm_thick_in_%": 16.5, "refractive_index_at_589_nm": 5.69, "refractive_index_at_589_nm_if_that_lies_below_the_direct_gap": null, "long-wave_refractive_index_by_independent_particles": 4.85, "electronic_permittivity_by_independent_particles": 23.56, "birefringence_at_589_nm": 0.174, "birefringence_at_589_nm_if_that_lies_below_the_direct_gap": null, "long-wave_birefringence_by_independent_particles": 0.396, "Abbe_number": null}, "structure": {"cell": {"a": 4.174, "c": 29.811}, "sites": [["Bi", "3a", 0, 0, 0], ["Sb", "3a", 0, 0, 0.2084], ["Te", "3a", 0, 0, 0.817], ["Se", "3a", 0, 0, 0.3854], ["Se", "3a", 0, 0, 0.6035]], "relaxed_in": "r²SCAN+rVV10", "starting_structure": "a calculated one, made by putting other elements into a structure from the Materials Project or the Crystallography Open Database and relaxing it with the learned potential PET-OMat"}, "notes_on_the_results": {"notes": ["Optical spectrum by independent particles, in the DFT code with r²SCAN+rVV10, without excitons, local fields, phonons or spin–orbit coupling. The least direct gap is the same as in r²SCAN+rVV10, 0.58 eV. That is also its band gap.", "The transition across r²SCAN+rVV10's least direct gap, at Γ, is weak: its Kane energy 2|p|²/m is 0.74 eV, as a mean over polarisations (0.00 across c and 2.2 along c). The first one at that point whose mean Kane energy is 1 eV or more lies 0.64 eV higher.", "Averaged over polarisations, absorption reaches 1 per μm (10⁴ cm⁻¹) at 0.80 eV, which is 0.22 eV above the band gap of 0.58 eV, and 10 per μm at 1.25 eV. At 589 nm (2.10 eV) it is 60 per μm.", "The polarisations' onsets lie close together: their spread, from where one reaches 1 per μm to where all do, is 0.02 eV.", "Up to 8 eV, the mean ε₂ has a peak of 45 at 2.5 eV.", "With the ions held, the mean permittivity is 23.56 in the static limit, for a long-wave index of 4.85 and a birefringence of 0.396. At 589 nm the mean refractive index is 5.69 (5.71 across c and 5.89 along c), with a birefringence of 0.174. That photon's energy lies above the direct gap, so the index there is the real part of a complex one, and can change fast with the wavelength. The mean index doesn't rise from 656 nm to 486, where it is 6.26 and 5.14, so it has no Abbe number.", "Sunlight (AM1.5G) offers 63.0 mA/cm² above the band gap of 0.58 eV, of which a film 500 nm thick on a mirror, with no reflection at its front, absorbs 57.1. With only the radiative loss of a perfect absorber with that gap, the film's efficiency would be 16.5%.", "Local fields would lower the index and the absorption most for light polarised perpendicular to its layers. With Bi, spin–orbit coupling could lower the edge by anything from almost nothing to about 1.2 eV, depending on which states form it, and any change that the coupling has been found to make in this crystal's gap is a guide to how much. If p, d or f levels of Bi, Sb and Te form a band edge, spin–orbit coupling mixes them, which can brighten a weak or forbidden transition, though not one that parity forbids."]}, "run_times": {"this_calculation": ["r²SCAN+rVV10 single point with independent-particle optics, 2 runs (5 atoms, 338 k-points): 26 s (1 k-point for the optics, 9 empty bands) and 18 min (27 empty bands) on 4 vCPUs (AMD EPYC)."]}}